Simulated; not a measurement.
{"formula": "C16H17NO", "space_group": "P2_1", "property": "band gap under pressure", "method": {"name": "r²SCAN+rVV10, from cells of slightly less and more volume with the shape and atoms relaxed, at 0 K", "program": "dft", "known_error": "In our tests of r²SCAN on nine mostly stiff crystals without moments, the gap's dE/d ln V was on average 1.0 eV from the measured one and its dE/dP 7 meV per GPa, though a soft crystal's error per GPa can be many times that."}, "notes": ["Its molecules, chains or layers are only weakly bound to one another, so the modulus, and any slope per GPa, is rough.", "The remaining notes are on the crystal's structure and ground state.", "In a crystal of molecules, the gap in r²SCAN+rVV10 was typically 35 to 45% narrower than by G₀W₀ in our tests."], "values": {"gap_slope_with_pressure_meV_per_GPa": -80.1, "gap_slope_with_log_volume_eV": 1.03, "least_direct_gap_slope_with_log_volume_eV": 1.32, "hydrostatic_bulk_modulus_GPa": 12.9}, "structure": {"cell": {"a": 7.674, "b": 10.094, "c": 8.378, "beta": 111.82}, "sites": [["C", "2a", -0.0132, 0, 0.259], ["C", "2a", 0.0837, 0.7321, 0.7464], ["C", "2a", 0.0901, 0.2545, 0.3822], ["C", "2a", 0.1371, 0.6043, 0.8077], ["C", "2a", 0.163, 0.0231, 0.3864], ["C", "2a", 0.2054, 0.6127, 0.4245], ["C", "2a", 0.2162, 0.1507, 0.4504], ["C", "2a", 0.2516, 0.1398, 0.9745], ["C", "2a", 0.2493, 0.6022, 0.2603], ["C", "2a", 0.2729, 0.1209, 0.8184], ["C", "2a", 0.3356, 0.2484, 0.0769], ["C", "2a", 0.379, 0.2086, 0.762], ["C", "2a", 0.4057, 0.184, 0.5926], ["C", "2a", 0.4409, 0.3359, 0.0214], ["C", "2a", 0.4533, 0.5703, 0.3789], ["C", "2a", 0.4638, 0.3162, 0.8661], ["H", "2a", 0.0531, 0.3999, 0.7879], ["H", "2a", 0.085, 0.5585, 0.43], ["H", "2a", 0.1289, 0.354, 0.4315], ["H", "2a", 0.18, 0.8138, 0.7982], ["H", "2a", 0.1679, 0.0712, 1.0159], ["H", "2a", 0.1808, 0.5188, 0.1778], ["H", "2a", 0.198, 0.7148, 0.4631], ["H", "2a", 0.2049, 0.0375, 0.7377], ["H", "2a", 0.2743, 0.5869, 0.9063], ["H", "2a", 0.2284, 0.6916, 0.1827], ["H", "2a", 0.2577, 0.9399, 0.4338], ["H", "2a", 0.318, 0.2651, 0.1979], ["H", "2a", 0.4249, 0.3797, 0.5478], ["H", "2a", 0.4655, 0.5996, 0.6331], ["H", "2a", 0.4533, 0.8853, 0.175], ["H", "2a", 0.5053, 0.4217, 0.0986], ["H", "2a", 0.5117, 0.4802, 0.3463], ["O", "2a", 0.4876, 0.2936, 0.5427], ["N", "2a", 0.3888, 0.5488, 0.5249]], "relaxed_in": "r²SCAN+rVV10", "starting_structure": "a measured one from the Crystallography Open Database"}, "ground_state": {"method": "r²SCAN+rVV10", "program": "dft", "energy_above_hull_meV_per_atom": 181, "band_gap_eV": 4.01, "magnetic_order": "none"}, "notes_on_the_results": {"notes": ["With 2% less and more volume (steps of 0.02 in ln V), and the shape and atoms relaxed, the pressure changes by +0.28 and −0.23 GPa, which is a bulk modulus of 12.9 GPa. Each 1% of volume changes a by 0.33%, b by 0.34% and c by 0.30%, and the angles too.", "The r²SCAN+rVV10 gap changes by −21 meV when squeezed and by +21 meV when stretched, so dE/d ln V is 1.03 eV and dE/dP is −80.1 meV per GPa.", "The least direct gap changes by −26 meV when squeezed and by +26 meV when stretched, so its dE/d ln V is 1.32 eV and its dE/dP is −102.2 meV per GPa.", "The remaining notes are on the crystal's structure and ground state.", "Its volume ends 8% smaller than in the measured structure from which it began. The calculation leaves out thermal and zero-point expansion."]}, "run_times": {"this_property": ["r²SCAN+rVV10 relaxation in a fixed cell, 9 runs (70 atoms, 72 k-points): from 45 s (1 step) to 3.5 min (10 steps) on 16 vCPUs (Intel Xeon), summing to 18 min.", "r²SCAN+rVV10 single point with band energies, 3 runs (70 atoms, 20 k-points, bands at 72 k-points): 34 to 83 s each on 16 vCPUs, summing to 2.7 min.", "Together these used 5.6 vCPU-hours."]}}